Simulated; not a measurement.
{"formula": "LuNiBi", "space_group": "F-43m", "property": "Bader charges", "method": {"name": "r²SCAN, with Bader's analysis of the density", "program": "our DFT code", "known_error": "In our tests on over 100 crystals, our DFT code's and VASP's mean charges of an element differed by 0.01 e in the median, and by about 0.3 e at most, in perchlorates, where our DFT code's match a calculation with all the electrons."}, "notes": ["A Bader charge is not an oxidation state: in a salt it's usually smaller, and in an alloy it also counts how the atoms share the space.", "Our own script averages the atoms' charges, and gives any maximum of the density on a bond between two like atoms of a non-metal or metalloid to those atoms.", "The values leave out spin–orbit coupling.", "The remaining notes are on the crystal's structure and ground state.", "The ground state's two gaps alone don't show whether spin–orbit coupling has inverted the bands.", "Without spin–orbit coupling, the gap in r²SCAN of a compound of Pb, Bi or Po can be far wider than the real one, as it is in PbTe and Bi₂Te₃."], "structure": {"cell": {"a": 6.352}, "sites": [["Lu", "4a", 0, 0, 0], ["Ni", "4c", 0.25, 0.25, 0.25], ["Bi", "4b", 0.5, 0.5, 0.5]], "relaxed_in": "r²SCAN", "starting_structure": "a calculated one from the Materials Project"}, "values": {"mean_charges_e": {"Lu": 1.57, "Ni": -0.84, "Bi": -0.73}, "mean_basin_volumes_Å3": {"Lu": 15.6, "Ni": 17.5, "Bi": 31.0}}, "ground_state": {"method": "r²SCAN", "program": "our DFT code", "energy_above_hull_meV_per_atom": 0, "magnetic_order": "none"}, "run_times": {"this_property": ["Our DFT code, r²SCAN single point with Bader charges (3 atoms, 9×9×9 k-mesh): 5 s on 4 vCPUs (AMD EPYC)."]}}